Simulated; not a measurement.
{"formula": "ScMg2Pd3", "space_group": "Cmmm", "property": "plasma frequency and Fermi velocity", "method": {"name": "r²SCAN", "program": "The DFT code and BoltzTraP2 26.3.1", "known_error": "In our tests on 28 metals, its plasma frequencies missed the measured ones by 13% in the median and were mostly too high, most of all in the magnets Fe and FeSn, at 1.7 and 2.6 times the measured."}, "notes": ["BoltzTraP2 interpolated the bands from 1222 irreducible k-points. The sums over the Fermi surface are at 300 K, without spin–orbit coupling. The plasma frequency is Drude's, unscreened. All electrons are taken to have one mean free path λ, which isn't calculated. Correlations that make electrons heavier are left out."], "values": {"plasma_frequency_eV": 5.12, "rms_fermi_velocity_1e5_m_per_s": 6.15, "resistivity_times_mean_free_path_1e-16_ohm_m2": 12.9, "lowest_plasma_frequency_eV": 3.68, "highest_plasma_frequency_eV": 5.8, "resistivity_times_mean_free_path_along_best_axis_1e-16_ohm_m2": 11.1, "resistivity_times_mean_free_path_along_worst_axis_1e-16_ohm_m2": 17.4}, "structure": {"cell": {"a": 4.595, "b": 13.771, "c": 6.25}, "sites": [["Sc", "4i", 0, 0.3373, 0], ["Mg", "2a", 0, 0, 0], ["Mg", "2d", 0, 0, 0.5], ["Mg", "4j", 0, 0.331, 0.5], ["Pd", "4l", 0, 0.5, 0.2589], ["Pd", "8n", 0, 0.1673, 0.2502]], "relaxed_in": "r²SCAN", "starting_structure": "a calculated one from the Alexandria database"}, "ground_state": {"method": "r²SCAN", "program": "dft", "energy_above_hull_meV_per_atom": 0, "magnetic_order": "none"}, "notes_on_the_results": {"notes": ["The plasma frequency is 5.80 eV along a, 5.62 along b and 3.68 along c, with a root mean square of 5.12. On their own k-mesh, these sums have 0.44 states per eV and atom at the Fermi level.", "The resistivity times λ is 11.1 × 10⁻¹⁶ Ω m² along a, 11.8 along b and 17.4 along c, with a harmonic mean of 12.9."]}, "run_times": {"this_property": ["r²SCAN single point with band energies, 8 runs (12 atoms, 216 k-points): from 8 s (bands at 80 k-points) to 27 s (bands at 320 k-points) on 16 vCPUs (AMD EPYC), summing to 2.4 min.", "BoltzTraP2, band interpolation and Boltzmann transport, 4 runs (12 atoms, 8 bands): from 7 s (80 irreducible k-points) to 13 s (1,222 irreducible k-points) on 4 vCPUs (Intel Xeon), summing to 37 s.", "Together these used 40 vCPU-minutes."]}}